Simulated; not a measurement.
{"formula": "NaLi2Np2O7", "space_group": "I4/mmm", "property": "relaxed structure and formation energy", "method": {"name": "r²SCAN", "program": "dft", "known_error": "On compounds of Pa to Cm in our tests, with or without rVV10, it missed over 50 measured formation enthalpies by 0.07 to 0.08 eV per atom and 147 volumes by 2.2% on average."}, "notes": ["A learned potential took the relaxation's first steps, and DFT finished it. No distortion of lower symmetry was looked for, except any that an order of spins or orbitals brings, so the crystal may be unstable against one.", "The values with spin–orbit coupling rest on a further run, with no atom moved and the spins started along c. All the others leave it out. With Pa to Cm we haven't tested the coupling's effect on the formation energy against measurement, and it can differ much between functionals and between programs.", "The hull is built from a list of measured and predicted phases of these elements, in the same method. Most of those were relaxed by a learned potential and then loosely by DFT, which in a few left the potential's cell as it was.", "In our tests the cohesive energies of Th to Cm missed by up to 1 eV per atom.", "The states at the Fermi level are averaged over about 0.1 eV.", "A label such as O1 counts that element's sites, in the structure's order.", "The formation energy is relative to bcc Na, bcc Li, α-Np and O₂ molecules.", "Our list of phases has no other structure of this formula, so none was compared.", "A partly filled 5f shell has several states in r²SCAN, and a calculation can end in one that is up to 0.1 eV per atom above the lowest, with another gap and another ranking of the magnetic orders.", "The moments on neptunium are the spins alone, without the orbital moment, which opposes the spin and is usually as large or larger. The real moments on neptunium, and their order, may be quite different, or they may vanish.", "Neptunium has no stable isotope, so this crystal is radioactive.", "r²SCAN can give a metal moments that are too large, or that the real one lacks, and can choose the wrong order."], "caution": "Some of these results are doubtful; see the notes after them.", "structure": {"cell": {"a": 4.23, "c": 17.765}, "sites": [["Na", "2a", 0, 0, 0], ["Li", "4d", 0, 0.5, 0.25], ["Np", "4e", 0, 0, 0.3823], ["O", "2b", 0, 0, 0.5], ["O", "4e", 0, 0, 0.2717], ["O", "8g", 0, 0.5, 0.1162]], "relaxed_in": "r²SCAN", "before_relaxation": {"source": "a calculated one from the Alexandria database", "space_group": "I4/mmm", "cell": {"a": 4.236, "c": 18.182}, "sites": [["Na", "2a", 0, 0, 0], ["Li", "4d", 0, 0.5, 0.25], ["Np", "4e", 0, 0, 0.384], ["O", "2b", 0, 0, 0.5], ["O", "4e", 0, 0, 0.2745], ["O", "8g", 0, 0.5, 0.1141]]}}, "values": {"formation_energy_eV_per_atom": -2.766, "energy_above_hull_meV_per_atom": 97, "cohesive_energy_eV_per_atom": 5.5, "band_gap_eV": 0.0, "states_at_fermi_level_per_eV_per_atom": 0.22, "unenhanced_sommerfeld_coefficient_mJ_per_K2_per_mol_of_atoms": 0.52, "density_g_per_cm3": 6.51, "volume_Å3_per_atom": 13.25, "magnetic_order": "antiferromagnetic", "kind_of_order_is_decided_in_this_method": true, "net_moment_μB_per_formula_unit": 0.0, "formation_energy_with_spin_orbit_eV_per_atom": -2.808, "band_gap_with_spin_orbit_eV": 0.0, "states_at_fermi_level_with_spin_orbit_per_eV_per_atom": 0.31, "dimensions_of_bonding": 3, "is_polar": false, "nearest_neighbours_Å": {"Np–O": 1.96, "Li–O": 2.15, "Na–O": 2.95}, "neighbours": {"Na": "12 O (8 at 2.95 and 4 at 2.99 Å) [NaO₁₂ cuboctahedron]", "Li": "6 O (4 at 2.15 and 2 at 2.38 Å) [LiO₆ octahedron, uneven bonds, angles 80 to 100°]", "Np": "6 O (1 at 1.96, 1 at 2.09 and 4 at 2.12 Å) [NpO₆ octahedron]", "O1": "2 Np at 2.09 Å (180° apart) and 4 Na at 2.99 Å", "O2": "1 Np at 1.96 Å and 4 Li at 2.15 Å", "O3": "2 Np at 2.12 Å (178° apart), 1 Li at 2.38 Å and 2 Na at 2.95 Å"}, "shortest_distances_of_other_pairs_Å": {"Li–Li": 2.99, "Li–Np": 3.16, "Na–Np": 3.65}, "lowest_mixture_of_other_formulas": [{"formula": "Li2NpO4", "space_group": "Pnma", "share_of_atoms": 0.583, "formation_energy_eV_per_atom": -2.779, "structure_is_by_analogy": true}, {"formula": "Na2NpO4", "space_group": "Pbam", "share_of_atoms": 0.292, "formation_energy_eV_per_atom": -2.678, "structure_is_by_analogy": true}, {"formula": "NpO2", "space_group": "Fm-3m", "share_of_atoms": 0.125, "formation_energy_eV_per_atom": -3.689, "structure_is_from": "the Materials Project"}], "energy_above_that_mixture_meV_per_atom": 97}, "notes_on_the_results": {"notes": ["Through its 12 O, Na shares faces with 4 Na and 8 Np, and corners with 4 Na and 8 Li. Through its 6 O, Li shares edges with 4 Li and 4 Np, and corners with 4 Na and 4 Li (Li–O–Li 159°). Through its 6 O, Np shares faces with 4 Na, edges with 4 Li, and corners with 5 Np (Np–O–Np 178 to 180°).", "A distortion to a lower symmetry strains the crystal by up to 0.4% and shifts atoms by up to 0.01 Å, which is averaged out in the structure that is given.", "Its Fermi level lies about 0.7 eV above a gap of about 0.5 eV, with 1 electron between them for every 12 atoms. r²SCAN puts the filled 5f levels of neptunium too high and the empty ones too low, which can close a gap. Such salts are usually insulators, so the real crystal may well have a gap."]}, "run_times": {"relaxation_and_ground_state": ["The learned potential PET-OMat, first guess at the structure, which DFT may not use (12 atoms): 8 s on 4 vCPUs (AMD EPYC).", "r²SCAN single point, 5 runs (12 atoms): from 9 s (64 k-points, spin-polarised) to 24 s (200 k-points, spin-polarised, light settings) on 4 vCPUs (AMD EPYC), summing to 84 s.", "r²SCAN single point, 22 runs (spin-polarised): from 7 s (24 atoms, 100 k-points, light settings) to 6.1 min (24 atoms, 288 k-points) on 16 vCPUs, summing to 19 min.", "r²SCAN relaxation, 4 runs (spin-polarised): from 45 s (12 atoms, 243 k-points, 7 steps) to 7.5 min (24 atoms, 288 k-points, 5 steps) on 16 vCPUs, summing to 13 min.", "r²SCAN single point with band energies (12 atoms, 576 k-points, bands at 348 k-points, spin-polarised): 91 s on 16 vCPUs (AMD EPYC).", "r²SCAN single point with density of states (12 atoms, 144 k-points, 1,152-point k-mesh for the density of states, spin-polarised): 45 s on 16 vCPUs (AMD EPYC).", "r²SCAN+SOC single point with density of states (12 atoms, 144 k-points, 1,152-point k-mesh for the density of states): 3.6 min on 16 vCPUs (AMD EPYC).", "Together these used 10 vCPU-hours."]}}